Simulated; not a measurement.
{"formula": "Nb4Ru4Ir", "space_group": "I4/mmm", "property": "Mössbauer parameters", "of": {"nucleus": "99Ru"}, "method": {"name": "r²SCAN", "program": "dft", "known_error": "In our tests its isomer shifts missed 11 measured ones by 0.06 mm/s on average, of a range of 1.9."}, "notes": ["The parameters are for atoms at rest. Velocities are for the γ ray of 89.4 keV. The coupling is eQVzz, for the excited level's tabulated quadrupole moment Q of +231 mb (Stone, IAEA, INDC(NDS)-0833, 2021).", "The isomer shift is against Ru metal, from the density at the nucleus by a straight line that is fitted to the measured shifts of 11 sites. Four of those are complex ions, which we calculated in salts of our own choice. We haven't compared this nucleus's calculated couplings with measured ones.", "Spin–orbit coupling is left out, which can move the gradients at and beside Ir. In our tests it moved some heavy elements' by next to nothing, and Bi's in Bi₂Se₃ by over half."], "structure": {"cell": {"a": 8.459, "c": 3.933}, "sites": [["Nb", "8i", 0.3106, 0, 0], ["Ru", "8h", 0.3359, 0.3359, 0], ["Ir", "2a", 0, 0, 0]], "relaxed_in": "r²SCAN", "starting_structure": "a calculated one from the Alexandria database"}, "values": {"sites": {"Ru": {"isomer_shift_mm_per_s": 0.01, "quadrupole_coupling_mm_per_s": -0.21, "Vzz_1e21_V_per_m2": -2.73, "asymmetry": 0.71, "Vzz_axis": "at right angles to c"}}}, "ground_state": {"method": "r²SCAN", "program": "dft", "energy_above_hull_meV_per_atom": 78, "magnetic_order": "none"}, "notes_on_the_results": {"notes": ["By Löwdin's projections, Ru's d orbitals hold 7.29 electrons, and dxy + dx²−y² − (dxz + dyz)/2 − dz² is +0.04, with z along the axis of Vzz. These counts move charge from anions to cations, so they compare only between sites with like neighbours, and to about 0.03 electron. A positive imbalance makes Vzz more positive, but uneven p orbitals, which aren't counted, often outweigh it."]}, "run_times": {"this_property": ["r²SCAN single point with electric field gradients (9 atoms, 3,000 k-points): 25 s on 16 vCPUs (Intel Xeon).", "r²SCAN single point with electric field gradients (9 atoms, 1,440 k-points): 22 s on 4 vCPUs (AMD EPYC).", "r²SCAN single point (9 atoms, 648 k-points): 41 s on 4 vCPUs (Intel Xeon).", "Together these used 11 vCPU-minutes."]}}